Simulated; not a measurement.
{"formula": "Ti6VIn", "space_group": "R-3m", "property": "magnetocrystalline anisotropy and orbital moments", "method": {"name": "r²SCAN with spin–orbit coupling, in the projected form, by second variation, summed by tetrahedra", "program": "dft", "known_error": "On 20 ferromagnetic metals in our tests, given their measured structures and orders, it had the measured easy direction for 16 and the anisotropy constant within a factor of two for 10, but another order can reverse its sign. r²SCAN has no unique form for spins that can tilt. On 60 random magnets with small cells, in the DFT code but with smearing, older PAW data and coarser k-meshes, the spin–orbit part in its multicollinear form, which we trust less, differed from the projected form's by a median of 21%, and had the other sign for 6. In the projected form, second variation came within 10% of self-consistent runs for 56 of the 58 of those that had both."}, "notes": ["The anisotropy is for 0 K, and includes the dipolar energy. We haven't tested the orbital moments against measurements.", "The remaining notes are on the crystal's structure and ground state.", "r²SCAN can give a metal moments that are too large, or that the real one lacks, and can choose the wrong order."], "structure": {"cell": {"a": 4.657, "c": 22.725}, "sites": [["Ti", "6c", 0, 0, 0.1193], ["Ti", "6c", 0, 0, 0.2485], ["Ti", "6c", 0, 0, 0.3692], ["V", "3a", 0, 0, 0], ["In", "3b", 0, 0, 0.5]], "relaxed_in": "r²SCAN", "starting_structure": "a calculated one from the Alexandria database"}, "values": {"anisotropy_constant_MJ_per_m3": -0.029, "anisotropy_energy_meV_per_magnetic_atom": -0.0087, "easy_plane_at_right_angles_to": "c", "direction_is_clear_of_the_k_point_error": true, "field_that_turns_it_out_of_the_plane_T": 0.2, "spin_magnetisation_T": 0.37, "orbital_moments_μB": {"spins along c": {"Ti1": -0.018, "Ti2": -0.016, "Ti3": -0.005, "V": -0.025, "In": -0.003}, "spins along a": {"Ti1": -0.013, "Ti2": -0.016, "Ti3": -0.008, "V": -0.023, "In": -0.002}}}, "ground_state": {"method": "r²SCAN", "program": "dft", "energy_above_hull_meV_per_atom": null, "magnetic_order": "ferrimagnetic"}, "notes_on_the_results": {"notes": ["In the calculated order, spins are opposed in all of the Ti2–V pairs at 3.31 Å and in none of the Ti2–Ti2 pairs at 4.59 Å. An element's sites are numbered as they come in the structure. The real crystal's pattern can be another.", "Spin–orbit coupling is added to the collinear state by second variation. In r²SCAN the spin moments within atomic spheres are Ti1 0.87, Ti2 1.33, Ti3 0.41, V −2.09, In −0.08 μB. The magnetic atoms are taken to be those of Ti2 and V.", "The spins lie in the plane at right angles to c. Along c they cost 0.0087 meV per magnetic atom more, so K = −0.0293 MJ/m³, to within about 0.0009 from the k-points and how they are summed.", "In meV per magnetic atom, the energy along a less that along c is made of +0.0046 from spin–orbit coupling in second variation with smearing, −0.0002 from removing the smearing and −0.0131 from the dipolar fields between the atoms (without a sample's shape). Half the change in each element's spin–orbit energy is Ti +0.0070, V −0.0008, In −0.0018. That splits what two elements cause together equally between them, and would add up to the first part if second order were exact.", "Orbital moments are means over a site's atoms, projected on orthogonalised (Löwdin) atomic orbitals, in second variation, and positive where parallel to the atom's spin.", "As a magnet it has no easy axis, and so no magnetic hardness.", "The dipolar part is summed over the spin density of the run without spin–orbit coupling. It leaves out each atom's field on itself, taking an atom to be all the points that lie nearest to it. With touching spheres as the atoms, it would be −0.0138 meV per magnetic atom, in place of −0.0131.", "In its projected form, r²SCAN sees the spin density only along the direction that is being tested, so a tilt of the spins away from that direction has no exchange field.", "The finest k-mesh has 2,048 points. The directions' energies are summed on it by tetrahedra, which have no smearing but converge more slowly with the k-mesh. The density, the spin and orbital moments and the elements' shares have a Gaussian smearing of 0.1 eV. The PAW data and the cutoff, of 429 eV, are the defaults of the DFT code.", "The remaining notes are on the crystal's structure and ground state.", "The energy above the hull isn't given."]}, "run_times": {"this_property": ["r²SCAN single point (8 atoms, 256 k-points, spin-polarised): 32 s on 4 vCPUs (Intel Xeon).", "NumPy and SciPy, dipolar sum over the spin density: 6 s on 4 vCPUs (Intel Xeon).", "r²SCAN single point with force-theorem magnetic anisotropy, continued from the converged state (8 atoms, 256 k-points, 2,048-point k-mesh for the non-self-consistent bands, spin-polarised): 3.9 min on 4 vCPUs (Intel Xeon).", "Together these used 18 vCPU-minutes."]}}